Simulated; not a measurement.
{"formula": "La2ZnNiO6", "space_group": "R-3", "property": "effective masses", "method": {"name": "r²SCAN+U without spin–orbit coupling or phonons, as the bare bands' conductivity masses, averaged over each edge's carriers at 300 K", "program": "The DFT code and BoltzTraP2 26.3.1", "known_error": "We have no test on the edges of a gap that may lie between d levels, whose masses depend strongly on the functional and the U."}, "notes": ["A carrier's mass is the harmonic mean over directions.", "The distance to the next band is the least at one k-point, among the states within 0.1 eV of the edge.", "Coordinates of k are in the reciprocal axes of the conventional cell.", "The remaining notes are on the crystal's structure and ground state.", "In a compound of low-spin Fe, Co or Ni without moments, the gap in r²SCAN+U can be too wide as well as too narrow."], "caution": "Some of these results are doubtful; see the notes after them.", "structure": {"cell": {"a": 5.503, "c": 13.16}, "sites": [["La", "6c", 0, 0, 0.2508], ["Zn", "3a", 0, 0, 0], ["Ni", "3b", 0, 0, 0.5], ["O", "18f", 0.0155, 0.4517, 0.2478]], "relaxed_in": "r²SCAN+U (U = 2.4 eV on Ni)", "starting_structure": "a calculated one from the Materials Project"}, "values": {"electron_mass_mₑ": 1.2, "electron_masses_by_direction_mₑ": {"in the ab plane": 1.2, "along c": 1.0}, "electron_density_of_states_mass_mₑ": 2.6, "effective_density_of_conduction_states_at_300_K_per_cm3": 1e+20, "conduction_bottom_at": "zone-boundary point k = (0, 0.5, 1)", "distance_to_the_next_conduction_band_eV": 1.28, "hole_mass_mₑ": 1.3, "hole_masses_by_direction_mₑ": {"in the ab plane": 1.4, "along c": 1.1}, "hole_density_of_states_mass_mₑ": 6.7, "effective_density_of_valence_states_at_300_K_per_cm3": 4.3e+20, "valence_top_at": "near k = (0.24, 0.18, 0.06)", "distance_to_the_next_valence_band_eV": 0.01}, "ground_state": {"method": "r²SCAN+U", "program": "dft", "energy_above_hull_meV_per_atom": 2, "magnetic_order": "none"}, "notes_on_the_results": {"notes": ["The gap of these bands, 1.26 eV, is well under HSE06's with spin–orbit coupling, 2.15, but HSE06 can overstate the gaps of such compounds, so either may be the nearer."]}, "run_times": {"this_property": ["r²SCAN+U single point with band energies, 2 runs (10 atoms, 7×7×7 k-mesh): 11 s (bands at 1 k-point) and 18 s (bands at 90 k-points) on 4 vCPUs (AMD EPYC).", "r²SCAN+U single point with band energies, 4 runs (10 atoms, 7×7×7 k-mesh): from 10 s to 11 s (both of those: bands at 320 k-points) on 16 vCPUs (AMD EPYC), summing to 43 s.", "BoltzTraP2, band interpolation and Boltzmann transport (10 atoms, 4 bands, 608 irreducible k-points): 13 s on 4 vCPUs (AMD EPYC).", "Together these used 14 vCPU-minutes."]}}